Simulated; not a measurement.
{"formula": "Sr2Au2BiP", "space_group": "P-6m2", "property": "relaxed structure and formation energy", "method": {"name": "r²SCAN+rVV10", "program": "our DFT code"}, "notes": ["A learned potential took the relaxation's first steps, and DFT finished it. No distortion of lower symmetry was looked for, except any that an order of spins or orbitals brings, so the crystal may be unstable against one.", "The hull is built from a list of measured and predicted phases of these elements, in the same method. Most of those were relaxed by a learned potential and then loosely by DFT, which in a few left the potential's cell as it was.", "In our tests the cohesive energies of 22 transition metals missed by 0.4 eV per atom on average, and a compound carries its elements' errors in proportion.", "A label such as Au1 counts that element's sites, in the structure's order.", "Our list of phases has no other structure of this formula, so none was compared."], "caution": "Some of these results are doubtful; see the notes after them.", "structure": {"cell": {"a": 4.622, "c": 8.519}, "sites": [["Sr", "2g", 0, 0, 0.2337], ["Au", "1c", "1/3", "2/3", 0], ["Au", "1f", "2/3", "1/3", 0.5], ["Bi", "1d", "1/3", "2/3", 0.5], ["P", "1e", "2/3", "1/3", 0]], "relaxed_in": "r²SCAN+rVV10", "before_relaxation": {"source": "a calculated one from the Open Quantum Materials Database", "space_group": "P-6m2", "cell": {"a": 4.685, "c": 8.692}, "sites": [["Sr", "2g", 0, 0, 0.2304], ["Au", "1c", "1/3", "2/3", 0], ["Au", "1f", "2/3", "1/3", 0.5], ["Bi", "1d", "1/3", "2/3", 0.5], ["P", "1e", "2/3", "1/3", 0]]}}, "values": {"formation_energy_eV_per_atom": -0.853, "energy_above_hull_meV_per_atom": 84, "cohesive_energy_eV_per_atom": 3.79, "band_gap_eV": 0.0, "states_at_fermi_level_per_eV_per_atom": null, "unenhanced_sommerfeld_coefficient_mJ_per_K2_per_mol_of_atoms": null, "density_g_per_cm3": 8.52, "volume_Å3_per_atom": 26.27, "magnetic_order": "none", "formation_energy_with_spin_orbit_eV_per_atom": -0.842, "band_gap_with_spin_orbit_eV": 0.0, "states_at_fermi_level_with_spin_orbit_per_eV_per_atom": null, "dimensions_of_bonding": 3, "is_polar": false, "nearest_neighbours_Å": {"Au–Bi": 2.67, "Au–P": 2.67, "Sr–Au": 3.33}, "neighbours": {"Sr": "6 Au (3 at 3.33 and 3 at 3.50 Å), 3 P at 3.33 Å and 3 Bi at 3.50 Å", "Au1": "3 P at 2.67 Å and 6 Sr at 3.33 Å [AuP₃ trigonal plane]", "Au2": "3 Bi at 2.67 Å and 6 Sr at 3.50 Å", "Bi": "3 Au at 2.67 Å and 6 Sr at 3.50 Å", "P": "3 Au at 2.67 Å and 6 Sr at 3.33 Å"}, "shortest_distances_of_other_pairs_Å": {"Sr–Sr": 3.98}, "lowest_mixture_of_other_formulas": [{"formula": "SrAuBi", "space_group": "P6_3/mmc", "share_of_atoms": 0.5, "formation_energy_eV_per_atom": -0.83}, {"formula": "SrAuP", "space_group": "P6_3/mmc", "share_of_atoms": 0.5, "formation_energy_eV_per_atom": -1.044, "structure_is_from": "the Materials Project"}], "energy_above_that_mixture_meV_per_atom": 84}, "notes_on_the_results": {"notes": ["The values with spin–orbit coupling rest on a further run, with no atom moved. All the others leave it out. In our tests on six compounds, our DFT code and VASP differed by 0.01 eV per atom on average in the coupling's effect on the formation energy. Its states at the Fermi level have no value with spin–orbit coupling, since the further runs, on their own k-points, don't agree well enough with the ground state.", "Through its 3 P, Sr shares a face with 1 Sr, edges with 3 Au, and corners with 12 Sr (Sr–P–Sr 88 to 133°) and 3 Au. Through its 3 P, Au1 shares edges with 6 Sr, and corners with 6 Sr and 6 Au (Au–P–Au 120°). That count leaves out Bi.", "The formation energy is relative to fcc Sr (ferromagnetic in r²SCAN+rVV10, unlike the real metal; the moments lower that metal by about 8 meV per Sr atom), fcc Au, rhombohedral Bi and black P (measured enthalpies usually start from red P or else from white P, which lies higher).", "No moments survive from a start with parallel spins.", "Any gap is under 0.05 eV, as the valence and conduction bands touch or nearly do. They are at most 0.03 eV apart.", "With spin–orbit coupling it has no gap, as the valence and conduction bands overlap by at least 0.10 eV.", "Its bands, in r²SCAN+rVV10, touch or overlap only slightly, and that functional can close a real gap.", "No value is given for the states at the Fermi level or the Sommerfeld coefficient, since the k-mesh may be too coarse for them."], "on_the_method": {"known_error": "On compounds with a large volume per atom in our tests, it missed measured formation enthalpies by 0.06 eV per atom and volumes by 1.7% on average. Its competing phases and elements may have used any of our builds. Put on one zero, their energies agreed within 0.13 meV per atom in nine of ten, but about one magnetic run in fifty ended in another state."}}, "run_times": {"relaxation_and_ground_state": ["The learned potential PET-MAD, first guess at the structure, which DFT may not use (6 atoms): 13 s on 4 vCPUs (Intel Xeon).", "Our DFT code, r²SCAN+rVV10 single point, 5 runs (6 atoms): from 7 s (81 k-points, light settings) to 19 s (384 k-points) on 4 vCPUs (Intel Xeon), summing to 67 s.", "Our DFT code, r²SCAN+rVV10 relaxation (6 atoms, 196 k-points, 6 steps): 20 s on 4 vCPUs (Intel Xeon).", "Our DFT code, r²SCAN+rVV10 single point with band energies, 4 runs (6 atoms, 196 k-points): from 32 s (bands at 26 k-points) to 52 s (bands at 91 k-points) on 4 vCPUs (Intel Xeon), summing to 2.6 min.", "Our DFT code, r²SCAN+rVV10 single point with band energies (6 atoms, 196 k-points, bands at 374 k-points): 14 s on 16 vCPUs (Intel Xeon).", "Our DFT code, r²SCAN+rVV10 single point with density of states (6 atoms, 196 k-points, 1,568-point k-mesh for the density of states): 51 s on 4 vCPUs (Intel Xeon).", "Our DFT code, r²SCAN+rVV10+SOC single point with density of states (6 atoms, 196 k-points, 1,568-point k-mesh for the density of states): 85 s on 16 vCPUs (Intel Xeon).", "Our DFT code, r²SCAN+rVV10+SOC single point with band energies (6 atoms, 196 k-points, bands at 10 k-points): 11 s on 16 vCPUs (Intel Xeon).", "Together these used 50 vCPU-minutes."]}}